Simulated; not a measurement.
{"subject": "Segregation of C to the coincidence interface of Ru(0001) with N-terminated WC-type TaN(0001)", "series": ["Guests at the coincidence interface of Ru(0001) with N-terminated WC-type TaN(0001), in which the guest changes", "C at the interfaces of Ru (hcp), in which the other material or the faces that meet changes"], "method": "Plane-wave PAW r²SCAN, at a cutoff of 510 eV, with no spin–orbit coupling, zero-point energy or entropy. The periodic cell has 187 sites and one guest for every 1.01 nm² of the interface, 10.8 Å from its images. Its size is fixed, and its second interface, whose atoms are held, is 12.3 Å away across the Ru. The learned potential PET-MAD proposed forms at the interface from 176 starts. r²SCAN relaxed 18 of those forms, mostly the likeliest to be lowest. The perfect crystal, in a cell of 96 sites, was searched likewise. The starts had the guest both on sites and in holes, and an atom that it replaces goes to the perfect crystal. A guest beside a vacancy wasn't tried, and a large one may lie lower there. Nor was it tried on the sites of the TaN or inside that, where it may lie lower. Relaxations ran to 0.015 eV/Å, looser than the program's default, on 4 k-points with a Gaussian smearing of 0.25 eV. Each energy is a single point on 25 k-points, at a smearing of 0.15 eV, with a search for lower electronic states, extrapolated to no smearing. In those the program solves a few k-points and interpolates to the rest, which isn't its default, and the search's trials take a coarser mesh. The other cells' meshes are about as dense. The other methods are such single points on r²SCAN's lowest structures, scaled to their own volume of Ru: PBEsol (480 eV, lengths × 0.9954) and RPBE (480 eV, lengths × 1.0116). Neighbours are an element's atoms up to 1.25 times as far as its nearest. A segregation energy is a form's energy less that of the guest's lowest form in the perfect crystal, so a negative one means that the interface binds it. Whether the guest would dissolve or precipitate isn't tested.", "known_errors": "In our tests on 6 cases at interfaces, twice the area moved the lowest segregation energy by 0.04 eV on average (8% of the mean size, and at most 0.11 eV), and the change in the work of separation by 0.07 eV on average (8% of the mean size, and at most 0.18 eV). Harder searches on other potentials found a form over 0.05 eV lower, in the bulk or at the interface, in none of 20 random cases, and on the faces in 4 of 20. None of those tests had a compound wire or SiO2. ", "lab_check": "Too few measurements could be compared to pass or fail our segregation energies at interfaces. Against the only one, a loosely measured enthalpy at Al's interface with Al₂O₃, r²SCAN bound the guest too weakly, by 57% of the measured size.", "clean_interface": {"method": "r²SCAN", "surface_cells_of_wire_and_partner": [16, 13], "angle_between_their_shortest_lattice_vectors_deg": 13.9, "wire_strain_percent": 0, "partner_principal_strains_percent": [2.2, 2.2], "wire_thickness_A": 12.3, "partner_thickness_A": 10.0, "wire_atoms_in_a_full_layer": 16, "wire_atoms_added_at_the_interface": 0, "wires_outer_layers": [{"atoms": 16, "spacing_from_the_partners_first_layer_A": 1.81}], "pairs_across_the_interface": {"Ru-N": {"shortest_A": 1.97, "within_2.6_A": {"pairs_per_nm2": 18.7, "mean_A": 2.11}}, "Ru-Ta": {"shortest_A": 2.98, "within_3.79_A": {"pairs_per_nm2": 35.5, "mean_A": 3.43}}}, "work_of_separation_J_m2": 3.05, "work_of_parting_one_layer_within_the_wire_J_m2": 5.81, "found_by": "learned potentials' searches over translations and the number of the wire's atoms, with the lowest forms relaxed in r²SCAN. The orientation and termination were chosen, and the interface was kept sharp."}, "in_the_perfect_crystal": [{"form": "interstitial", "r²SCAN": {"nearest_site_of_the_clean_cell_A": 1.89, "guest_to_neighbours_A": {"Ru": [2.0, 2.0, 2.0, 2.0, 2.0, 2.0]}, "guest_Voronoi_volume_A3": 8.0, "largest_move_of_the_host_A": 0.11, "guest_Bader_charge_e": -0.9}}, {"form": "off its site, with one Ru site left empty 1.6 Å away", "r²SCAN": {"site_without_the_guest": {"neighbours": "12 Ru at a mean 2.67 Å", "Voronoi_volume_A3": 13.5}, "guest_off_that_site_A": 1.59, "guest_to_neighbours_A": {"Ru": [1.97, 1.97, 1.98, 1.98, 2.2]}, "guest_Voronoi_volume_A3": 11.5, "largest_move_of_the_host_A": 0.08, "guest_Bader_charge_e": -0.76, "above_the_lowest_eV": 1.9}}], "at_the_interface": [{"form": "interstitial, 1.7 Å from the plane", "such_places_per_nm2": 0.99, "r²SCAN": {"nearest_site_of_the_clean_cell_A": 1.8, "guest_to_neighbours_A": {"Ru": [1.96, 1.96, 1.96, 2.06, 2.06, 2.06]}, "guest_Voronoi_volume_A3": 8.2, "largest_move_of_the_host_A": 0.18, "guest_Bader_charge_e": -0.84, "segregation_energy_eV": -0.62}}, {"form": "interstitial, 0.2 Å from the plane", "such_places_per_nm2": 2.96, "r²SCAN": {"nearest_site_of_the_clean_cell_A": 1.04, "guest_to_neighbours_A": {"N": [1.32]}, "guest_Voronoi_volume_A3": 8.4, "largest_move_of_the_host_A": 0.31, "guest_Bader_charge_e": 0.1, "segregation_energy_eV": -0.39}}, {"form": "interstitial, 1.7 Å from the plane", "such_places_per_nm2": 2.96, "r²SCAN": {"nearest_site_of_the_clean_cell_A": 1.7, "guest_to_neighbours_A": {"Ru": [1.95, 1.95, 1.97, 2.06, 2.06, 2.07]}, "guest_Voronoi_volume_A3": 8.1, "largest_move_of_the_host_A": 0.26, "guest_Bader_charge_e": -0.86, "segregation_energy_eV": -0.36}}, {"form": "off its site, 1.7 Å from the plane, with one Ru site left empty 1.6 Å away", "such_places_per_nm2": 2.96, "r²SCAN": {"site_without_the_guest": {"neighbours": "1 N at a mean 2.12 Å and 9 Ru at a mean 2.69 Å", "Voronoi_volume_A3": 12.8}, "guest_off_that_site_A": 1.63, "guest_to_neighbours_A": {"Ru": [1.93, 1.95, 1.99, 2.02, 2.1]}, "guest_Voronoi_volume_A3": 10.8, "largest_move_of_the_host_A": 0.2, "guest_Bader_charge_e": -0.76, "segregation_energy_eV": -0.34}}, {"form": "interstitial, 1.7 Å from the plane", "such_places_per_nm2": 2.96, "r²SCAN": {"nearest_site_of_the_clean_cell_A": 1.74, "guest_to_neighbours_A": {"Ru": [1.94, 1.97, 1.98, 2.02, 2.05, 2.14]}, "guest_Voronoi_volume_A3": 8.2, "largest_move_of_the_host_A": 0.23, "guest_Bader_charge_e": -0.85, "segregation_energy_eV": -0.27}}, {"form": "interstitial, 1.8 Å from the plane", "such_places_per_nm2": 2.96, "r²SCAN": {"nearest_site_of_the_clean_cell_A": 1.68, "guest_to_neighbours_A": {"Ru": [1.94, 1.97, 1.98, 2.03, 2.04, 2.11]}, "guest_Voronoi_volume_A3": 8.1, "largest_move_of_the_host_A": 0.29, "guest_Bader_charge_e": -0.87, "segregation_energy_eV": -0.21}}, {"form": "interstitial, 1.7 Å from the plane", "such_places_per_nm2": 2.96, "r²SCAN": {"nearest_site_of_the_clean_cell_A": 1.7, "guest_to_neighbours_A": {"Ru": [1.95, 1.98, 1.98, 2.03, 2.07, 2.08]}, "guest_Voronoi_volume_A3": 8.1, "largest_move_of_the_host_A": 0.34, "guest_Bader_charge_e": -0.87, "segregation_energy_eV": -0.17}}, {"form": "interstitial, 1.9 Å from the plane", "such_places_per_nm2": 2.96, "r²SCAN": {"nearest_site_of_the_clean_cell_A": 1.74, "guest_to_neighbours_A": {"Ru": [1.94, 1.95, 1.97, 2.02, 2.04, 2.05]}, "guest_Voronoi_volume_A3": 7.9, "largest_move_of_the_host_A": 0.22, "guest_Bader_charge_e": -0.87, "segregation_energy_eV": -0.08}}, {"form": "in place of Ru, 0.3 Å from the plane", "such_places_per_nm2": 2.96, "r²SCAN": {"site_without_the_guest": {"neighbours": "1 N at a mean 1.99 Å and 9 Ru at a mean 2.66 Å", "Voronoi_volume_A3": 12.8}, "guest_off_that_site_A": 1.32, "guest_to_neighbours_A": {"N": [1.31]}, "guest_Voronoi_volume_A3": 11.1, "largest_move_of_the_host_A": 0.13, "guest_Bader_charge_e": 0.28, "segregation_energy_eV": -0.03}}, {"form": "interstitial, on the plane", "such_places_per_nm2": 2.96, "r²SCAN": {"nearest_site_of_the_clean_cell_A": 1.33, "guest_to_neighbours_A": {"N": [1.34]}, "guest_Voronoi_volume_A3": 8.2, "largest_move_of_the_host_A": 0.37, "guest_Bader_charge_e": 0.1, "segregation_energy_eV": -0.01}}, {"form": "in place of Ru, 1.8 Å from the plane", "such_places_per_nm2": 2.96, "r²SCAN": {"site_without_the_guest": {"neighbours": "1 N at a mean 2.17 Å and 9 Ru at a mean 2.65 Å", "Voronoi_volume_A3": 12.7}, "guest_off_that_site_A": 0.85, "guest_to_neighbours_A": {"Ru": [1.93, 1.99, 2.08, 2.12]}, "guest_Voronoi_volume_A3": 11.8, "largest_move_of_the_host_A": 0.5, "guest_Bader_charge_e": -0.67, "segregation_energy_eV": 0.12}}, {"form": "interstitial, 2.0 Å from the plane", "such_places_per_nm2": 2.96, "r²SCAN": {"nearest_site_of_the_clean_cell_A": 1.1, "guest_to_neighbours_A": {"Ru": [1.88, 1.92, 1.94, 1.94]}, "guest_Voronoi_volume_A3": 9.8, "largest_move_of_the_host_A": 0.84, "guest_Bader_charge_e": -0.64, "segregation_energy_eV": 0.22}}, {"form": "interstitial, on the plane", "such_places_per_nm2": 2.96, "r²SCAN": {"nearest_site_of_the_clean_cell_A": 1.37, "guest_to_neighbours_A": {"N": [1.34]}, "guest_Voronoi_volume_A3": 8.1, "largest_move_of_the_host_A": 0.37, "guest_Bader_charge_e": 0.06, "segregation_energy_eV": 0.24}}, {"form": "in place of Ru, 1.8 Å from the plane (the tightest site)", "such_places_per_nm2": 2.96, "r²SCAN": {"site_without_the_guest": {"neighbours": "2 N at a mean 2.23 Å, 9 Ru at a mean 2.69 Å and 3 Ta at a mean 3.49 Å", "Voronoi_volume_A3": 12.6}, "guest_off_that_site_A": 1.0, "guest_to_neighbours_A": {"Ru": [1.95, 2.0, 2.04, 2.09]}, "guest_Voronoi_volume_A3": 11.7, "largest_move_of_the_host_A": 0.48, "guest_Bader_charge_e": -0.66, "segregation_energy_eV": 0.26}}, {"form": "off its site, 1.7 Å from the plane, with one Ru site left empty 1.7 Å away", "such_places_per_nm2": 2.96, "r²SCAN": {"site_without_the_guest": {"neighbours": "1 N at a mean 2.00 Å and 9 Ru at a mean 2.66 Å", "Voronoi_volume_A3": 12.8}, "guest_off_that_site_A": 1.7, "guest_to_neighbours_A": {"Ru": [1.94, 1.95, 2.0, 2.02, 2.09]}, "guest_Voronoi_volume_A3": 10.7, "largest_move_of_the_host_A": 0.34, "guest_Bader_charge_e": -0.76, "segregation_energy_eV": 0.63}}, {"form": "interstitial, 2.1 Å from the plane", "such_places_per_nm2": 2.96, "r²SCAN": {"nearest_site_of_the_clean_cell_A": 1.29, "guest_to_neighbours_A": {"Ru": [1.85, 1.89, 1.93, 1.94]}, "guest_Voronoi_volume_A3": 9.7, "largest_move_of_the_host_A": 0.61, "guest_Bader_charge_e": -0.64, "segregation_energy_eV": 0.64}}, {"form": "interstitial, 1.4 Å from the plane", "such_places_per_nm2": 2.96, "r²SCAN": {"nearest_site_of_the_clean_cell_A": 1.36, "guest_to_neighbours_A": {"Ru": [1.83, 1.88, 1.93, 1.95]}, "guest_Voronoi_volume_A3": 9.6, "largest_move_of_the_host_A": 0.49, "guest_Bader_charge_e": -0.63, "segregation_energy_eV": 0.74}}, {"form": "interstitial, 1.3 Å from the plane", "such_places_per_nm2": 0.99, "r²SCAN": {"nearest_site_of_the_clean_cell_A": 1.61, "guest_to_neighbours_A": {"Ru": [1.88, 1.94, 1.94, 1.94]}, "guest_Voronoi_volume_A3": 10.3, "largest_move_of_the_host_A": 0.42, "guest_Bader_charge_e": -0.66, "segregation_energy_eV": 0.87}}], "lowest_form": {"segregation_energy_eV": {"r²SCAN": -0.62, "PBEsol": -0.6, "RPBE": -0.53}, "agreement": "The methods agree on the sign. In r²SCAN, PBEsol and RPBE the interface binds the guest. They span 0.09 eV, or 15% of the largest."}, "cohesion": {"method": "The cell is parted between its two materials by 13 Å of vacuum, with a dipole correction, and relaxed. The change in the work of separation is the guest's energy on the faces less that in its lowest form at the interface (Rice and Wang's measure), so a positive one strengthens it and a negative one embrittles it. This is ideal brittle parting, with no plasticity, and it matters only as far as the guest gathers there. r²SCAN relaxed 6 of the potential's forms on the faces. The two materials stay joined at the cell's second interface.", "lab_check": "This sort missed its lab check, of the sign of a guest's effect on adhesion. With the guest in the lowest form that counted on either face, r²SCAN (in some cases r²SCAN+rVV10) had the right sign in 12 of 13 cases where it lowers a measured adhesion, and in 6 of 11 where it raises one (3 of 11 before we found values on oxides' faces unsound, and stopped counting them). With the guest kept on the wire's face those were 9 of 13 and 9 of 11. Most of the measurements are loose, and a bare face can be far more reactive than a real one.", "doubts": ["Some of these results are doubtful; see the notes after them."], "with_the_guest_on_the_face_of_the_wire": {"form": "added, 1.0 Å beyond the outermost plane of the face of Ru", "r²SCAN": {"guest_to_neighbours_A": {"Ru": [1.92, 1.92, 1.92]}, "largest_move_of_the_host_A": 0.12, "guest_Bader_charge_e": -0.68, "change_in_work_function_eV": 0.12, "segregation_energy_eV": -1.71}, "change_in_work_of_separation_eV_per_guest": {"r²SCAN": -1.09, "PBEsol": -0.97, "RPBE": -1.0}, "at_this_coverage": {"r²SCAN": {"J_m2": -0.17, "percent_of_the_clean_work": -5.7}}, "agreement": "The methods agree on the sign. In r²SCAN, PBEsol and RPBE it lowers the work of separation of the interface. They span 0.12 eV, or 11% of the largest."}, "with_the_guest_on_the_face_of_the_other_material": {"form": "added, 0.4 Å beyond the outermost plane of the face of TaN", "r²SCAN": {"guest_to_neighbours_A": {"N": [1.39, 1.39, 1.39]}, "largest_move_of_the_host_A": 0.42, "guest_Bader_charge_e": 1.21, "change_in_work_function_eV": -0.1, "segregation_energy_eV": -0.38}, "change_in_work_of_separation_eV_per_guest": {"r²SCAN": 0.25, "PBEsol": 0.16, "RPBE": 0.43}, "at_this_coverage": {"r²SCAN": {"J_m2": 0.04, "percent_of_the_clean_work": 1.3}}, "agreement": "The methods agree on the sign. In r²SCAN, PBEsol and RPBE it raises the work of this parting, which isn't the easiest. They span 0.27 eV, or 63% of the largest."}, "notes_on_the_results": {"doubts": ["So its faces are metastable, and the value of a guest that disturbs them is unsure by up to about 0.5 eV."]}}, "structure": {"about": "The lowest form at the interface, relaxed in r²SCAN, in Å, from the guest outwards. The interface is normal to z.", "cell": [[10.817, 0.0, 0.0], [-5.409, 9.368, 0.0], [-5.409, 3.123, 22.328]], "atoms": "C 0.00 0.00 0.00; Ru 0.05 1.69 0.99; Ru 1.44 -0.88 0.99; Ru -1.49 -0.81 0.99; Ru -1.40 0.81 -1.28; Ru 0.00 -1.62 -1.28; Ru 1.40 0.81 -1.28; N -1.69 0.48 2.60; N 1.27 1.23 2.60; N 0.44 -1.71 2.61; Ru -2.82 1.58 0.92; Ru 0.04 -3.24 0.93; Ru 2.78 1.65 0.93; Ru -2.71 -1.57 -1.30; Ru 0.00 3.13 -1.30; Ru 2.71 -1.56 -1.30; Ru -1.36 -0.78 -3.41; Ru 0.01 1.57 -3.41; Ru 1.36 -0.79 -3.41; Ru -2.72 -3.06 0.76; Ru -1.28 3.88 0.76; Ru 4.01 -0.83 0.76; Ta -1.23 -1.20 3.83; Ta -0.41 1.67 3.83; Ta 1.66 -0.48 3.83; Ru -4.14 -0.74 0.76; Ru 2.71 -3.22 0.77; Ru 1.43 3.96 0.77; Ru -1.34 -3.88 -1.26; Ru -2.69 3.10 -1.26; Ru 4.03 0.78 -1.26; Ru -4.03 0.79 -1.27; Ru 1.34 -3.89 -1.27; Ru 2.70 3.10 -1.26; N -2.49 -2.43 2.66; N -0.85 3.37 2.65; N 3.36 -0.95 2.66; Ru -2.71 1.57 -3.43; Ru 0.00 -3.13 -3.43; Ru 2.71 1.56 -3.43; Ta -3.32 0.98 3.83; Ta 0.82 -3.37 3.83; Ta 2.52 2.39 3.83; N -3.70 2.64 2.58; N -4.53 -0.28 2.68; N 2.04 4.07 2.68; N 2.51 -3.79 2.68; Ru -2.71 -3.12 -3.42; Ru -1.34 3.91 -3.42; Ru 4.06 -0.79 -3.42; Ru -4.06 -0.78 -3.42; Ru 2.71 -3.13 -3.42; Ru 1.36 3.91 -3.42; N -1.66 0.48 5.29; N 1.26 1.20 5.29; N 0.42 -1.68 5.29; Ru -4.02 3.85 0.75; Ru -5.47 1.57 0.75; Ru -1.34 0.79 -5.54; Ru 0.00 -1.56 -5.54; Ru 1.36 0.77 -5.54; Ru 4.06 -3.90 -1.32; Ru 5.41 -1.56 -1.32; Ta -4.14 -1.93 3.82; Ta 0.41 4.55 3.82; Ta 3.75 -2.63 3.82; Ta -2.51 3.85 3.82; Ta -2.07 -4.10 3.82; Ta 4.59 0.25 3.82; Ru 5.41 -3.12 0.74; N -2.48 -2.41 5.30; N -0.83 3.36 5.30; N 3.33 -0.95 5.30; Ru -5.41 3.12 -1.27; Ru -2.71 -1.55 -5.57; Ru 0.01 3.12 -5.57; Ru 2.70 -1.57 -5.57; Ru -4.04 3.90 -3.38; Ru -5.41 1.55 -3.38; N 5.41 -3.12 2.71; Ru -2.70 3.13 -5.54; Ru -1.35 -3.91 -5.54; Ru 4.06 0.78 -5.54; Ru -4.06 0.79 -5.55; Ru 1.35 -3.91 -5.55; Ru 2.72 3.12 -5.55; Ta -1.24 -1.20 6.71; Ta -0.41 1.68 6.71; Ta 1.67 -0.48 6.71; N -4.56 -0.23 5.30; N -3.74 2.65 5.29; N 2.09 4.07 5.30; N 2.49 -3.84 5.30; Ru 5.41 -3.12 -3.44; Ta -5.40 3.12 3.78; N -6.67 1.89 2.58; Ta -3.32 0.97 6.70; Ta 0.83 -3.37 6.70; Ta 2.51 2.40 6.70; Ru -6.72 3.96 0.75; Ru -1.35 -0.77 -7.69; Ru 0.02 1.55 -7.69; Ru 1.34 -0.79 -7.69; Ru 6.76 -3.90 -1.32; Ru 5.41 -1.56 -5.59; Ru 4.06 -3.91 -5.59; N -5.84 4.83 2.58; Ta -4.15 -1.92 6.69; Ta 0.42 4.56 6.69; Ta 3.75 -2.64 6.69; Ta -2.50 3.85 6.70; N 5.41 -3.12 5.31; Ru -2.69 1.56 -7.66; Ru 0.00 -3.11 -7.66; Ru 2.70 1.55 -7.66; N -1.65 0.49 8.12; N 0.41 -1.68 8.12; N 1.26 1.19 8.12; Ru -5.41 3.12 -5.52; Ru -6.76 3.91 -3.38; N -6.64 1.92 5.29; Ru 4.04 -0.80 -7.69; Ru 2.71 -3.13 -7.70; N -2.49 -2.40 8.10; N -0.83 3.36 8.10; N 3.33 -0.96 8.10; Ta -6.23 0.24 6.70; Ta -5.40 3.12 6.70; N -5.83 4.79 5.29; N -4.56 -0.23 8.09; N -3.74 2.65 8.12; Ru 5.41 1.56 -7.65; Ru 1.36 -5.47 -7.65; Ru 6.77 -3.90 -5.59; Ta -1.24 -1.19 9.58; Ta -0.40 1.68 9.58; Ta 1.66 -0.49 9.58; Ru -1.32 0.88 -9.76; Ru -0.09 -1.59 -9.76; Ru 1.44 0.71 -9.76; Ru 5.41 -3.12 -7.71; Ta -3.31 0.98 9.58; N 5.41 -3.12 8.08; N -2.92 5.53 8.09; Ru 6.76 -0.78 -7.70; Ru 4.09 -5.47 -7.69; Ru -2.74 -1.52 -9.83; Ru 0.07 3.14 -9.83; Ru 2.69 -1.62 -9.83; Ru -4.00 0.84 -9.71; Ru 1.28 -3.89 -9.71; Ru 2.73 3.05 -9.71; Ru -2.68 3.20 -9.72; Ru -1.42 -3.93 -9.72; Ru 4.12 0.73 -9.72; Ta -4.14 -1.93 9.57; Ta 0.41 4.55 9.57; Ta 3.75 -2.63 9.57; Ta -2.51 3.86 9.59; N -6.64 1.92 8.12; N -1.66 0.50 10.82; N 0.41 -1.69 10.82; N 1.27 1.19 10.82; N -5.83 4.79 8.12; Ru 4.05 -3.88 -9.77; N -2.51 -2.42 10.72; N -0.83 3.38 10.72; N 3.36 -0.97 10.72; Ru 5.44 -1.57 -9.77; Ta -7.48 5.28 6.70; Ta -6.21 0.25 9.59; Ta -5.40 3.12 9.62; Ru -5.40 3.12 -9.68; Ru 8.11 -3.10 -7.69; Ru 6.77 -5.46 -7.70; N -4.53 -0.28 10.71; N -3.68 2.64 10.83; Ta -4.59 6.01 9.58; N 5.41 -3.12 10.67; N -2.89 5.58 10.71; Ru 6.75 -3.92 -9.77; N -8.73 4.07 8.09; N -6.68 1.87 10.83; Ta -8.31 2.38 9.58; N -5.85 4.85 10.83; Ta -7.48 5.26 9.59; Ru 9.47 -5.46 -7.65; N -8.78 4.06 10.71"}, "run_times": ["relaxations with the learned potential PET-MAD, which propose the guest's sites, 4 runs (96 to 187 atoms): 130 to 1,067 s each on 16 vCPUs (AMD EPYC).", "r²SCAN relaxation, 3 runs (96 to 97 atoms): 80 to 353 s each on 8 vCPUs (AMD EPYC, Intel Xeon).", "r²SCAN single point, with a search for lower electronic states, in the DFT code, 3 runs (96 to 97 atoms): 664 to 4,802 s each on 8 vCPUs (AMD EPYC, Intel Xeon).", "PBEsol stresses of the perfect crystal, for its lattice, in the DFT code (2 atoms): 13 s on 16 vCPUs (AMD EPYC).", "PBEsol single point, with a search for lower electronic states, in the DFT code, 2 runs (96 to 97 atoms): 578 to 1,492 s each on 8 vCPUs (AMD EPYC, Intel Xeon).", "RPBE stresses of the perfect crystal, for its lattice, in the DFT code (2 atoms): 13 s on 16 vCPUs (AMD EPYC).", "RPBE single point, with a search for lower electronic states, in the DFT code, 2 runs (96 to 97 atoms): 507 to 588 s each on 8 vCPUs (AMD EPYC).", "r²SCAN relaxation (187 atoms): 309 s on 16 vCPUs (Intel Xeon).", "r²SCAN relaxation, 31 runs (187 to 188 atoms): 16 to 51 s each on one H100.", "r²SCAN single point, with a search for lower electronic states, in the DFT code, in which at least one calculation stopped for want of memory (187 atoms): 2,341 s on 16 vCPUs (AMD EPYC).", "r²SCAN single point, with a search for lower electronic states, in the DFT code, 2 runs (187 atoms): 135 to 385 s each on one H200.", "r²SCAN single point, with a search for lower electronic states, in the DFT code, 21 runs (187 to 188 atoms): 86 to 391 s each on one H100.", "PBEsol single point, with a search for lower electronic states, in the DFT code, 4 runs (188 atoms): 51 to 82 s each on one H100.", "PBEsol single point, with a search for lower electronic states, in the DFT code, 2 runs (187 atoms): 44 to 80 s each on one H200.", "RPBE single point, with a search for lower electronic states, in the DFT code, 4 runs (188 atoms): 58 to 91 s each on one H100.", "RPBE single point, with a search for lower electronic states, in the DFT code, 2 runs (187 atoms): 51 to 85 s each on one H200.", "r²SCAN relaxation (187 atoms): 21 s on one H200."]}